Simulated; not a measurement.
{"subject": "Segregation of Mg in place of Co to the coincidence interface of Si-terminated CoSi2(111) with Ta-terminated WC-type TaN(0001)", "series": ["Guests in place of Co at the coincidence interface of Si-terminated CoSi2(111) with Ta-terminated WC-type TaN(0001), in which the guest changes", "Mg in place of Co at the interfaces of CoSi2 (fluorite), in which the other material or the faces that meet changes"], "method": "Plane-wave PAW r²SCAN, at a cutoff of 510 eV, with no spin–orbit coupling, zero-point energy or entropy. The periodic cell has 189 sites and one guest for every 0.86 nm² of the interface, 9.9 Å from its images. Its size is fixed, and its second interface, whose atoms are held, is 15.5 Å away across the CoSi2. The learned potential PET-MAD proposed forms at the interface from 50 starts. r²SCAN relaxed 6 of those forms, mostly the likeliest to be lowest. The perfect crystal, in a cell of 96 sites, was searched likewise. Throughout, the perfect crystal included, the guest replaces one Co atom. It may prefer another sort of site, which isn't compared here. A guest beside a vacancy wasn't tried, and a large one may lie lower there. Nor was it tried on the sites of the TaN or inside that, where it may lie lower. Relaxations ran to 0.015 eV/Å, looser than the program's default, on 4 k-points with a Gaussian smearing of 0.25 eV. Each energy is a single point on 24 k-points, at a smearing of 0.15 eV, with a search for lower electronic states, extrapolated to no smearing. In those the program solves a few k-points and interpolates to the rest, which isn't its default, and the search's trials take a coarser mesh. The other cells' meshes are about as dense. The other methods are such single points on r²SCAN's lowest structures, scaled to their own volume of CoSi2: PBEsol (480 eV, lengths × 0.9993) and RPBE (480 eV, lengths × 1.0144). Neighbours are an element's atoms up to 1.25 times as far as its nearest. A Bader charge is left out where the program warned that the basins are ill-defined. A segregation energy is a form's energy less that of the guest's lowest form in the perfect crystal, so a negative one means that the interface binds it. Whether the guest would dissolve or precipitate isn't tested.", "known_errors": "In our tests on 6 cases at interfaces, twice the area moved the lowest segregation energy by 0.04 eV on average (8% of the mean size, and at most 0.11 eV), and the change in the work of separation by 0.07 eV on average (8% of the mean size, and at most 0.18 eV). Harder searches on other potentials found a form over 0.05 eV lower, in the bulk or at the interface, in none of 20 random cases, and on the faces in 4 of 20. None of those tests had a compound wire or SiO2. ", "lab_check": "Too few measurements could be compared to pass or fail our segregation energies at interfaces. Against the only one, a loosely measured enthalpy at Al's interface with Al₂O₃, r²SCAN bound the guest too weakly, by 57% of the measured size.", "clean_interface": {"method": "r²SCAN", "surface_cells_of_wire_and_partner": [7, 12], "angle_between_their_shortest_lattice_vectors_deg": 10.9, "wire_strain_percent": 0, "partner_principal_strains_percent": [-2.2, -2.2], "wire_thickness_A": 15.5, "partner_thickness_A": 11.0, "wire_atoms_in_a_full_layer": 21, "wire_atoms_added_at_the_interface": 0, "wires_outer_layers": [{"atoms": 21, "spacing_from_the_partners_first_layer_A": 2.78}], "pairs_across_the_interface": {"Co-N": {"shortest_A": 3.96}, "Co-Ta": {"shortest_A": 2.75, "within_3.55_A": {"pairs_per_nm2": 21.0, "mean_A": 3.06}}, "Si-N": {"shortest_A": 3.57}, "Si-Ta": {"shortest_A": 2.42, "within_3.37_A": {"pairs_per_nm2": 25.7, "mean_A": 2.79}}}, "a_layer_of_the_wire": "It has 3 planes, over which its values are means. The outermost plane is 2.15 Å from the partner's first layer.", "work_of_separation_J_m2": 3.88, "work_of_parting_one_layer_within_the_wire_J_m2": 2.96, "found_by": "learned potentials' searches over translations and the number of the wire's formula units, with the lowest forms relaxed in r²SCAN. The orientation and termination were chosen, and the interface was kept sharp."}, "in_the_perfect_crystal": [{"form": "off its site, with one Co site left empty 2.6 Å away", "r²SCAN": {"site_without_the_guest": {"neighbours": "8 Si at a mean 2.30 Å", "Voronoi_volume_A3": 10.6}, "guest_off_that_site_A": 2.64, "guest_to_neighbours_A": {"Si": [2.48, 2.48, 2.48, 2.48, 2.48, 2.49, 2.49, 2.49], "Co": [2.59, 2.59, 2.59, 2.6, 2.63]}, "guest_Voronoi_volume_A3": 11.3, "largest_move_of_the_host_A": 0.2, "guest_Bader_charge_e": 1.63}}], "at_the_interface": [{"form": "in place of Co, 1.5 Å from the plane", "such_places_per_nm2": 1.17, "r²SCAN": {"site_without_the_guest": {"neighbours": "7 Si at a mean 2.36 Å and 3 Ta at a mean 3.12 Å", "Voronoi_volume_A3": 12.4}, "guest_off_that_site_A": 0.54, "guest_to_neighbours_A": {"Si": [2.58, 2.6, 2.62, 2.63, 2.67, 2.86, 3.04], "Ta": [2.81, 2.83, 3.17], "Co": [3.31, 3.41, 3.68, 3.68, 4.12]}, "guest_Voronoi_volume_A3": 16.4, "largest_move_of_the_host_A": 0.91, "guest_Bader_charge_e": 1.58, "segregation_energy_eV": -1.47}}, {"form": "in place of Co, 1.1 Å from the plane (the roomiest site)", "such_places_per_nm2": 1.17, "r²SCAN": {"site_without_the_guest": {"neighbours": "7 Si at a mean 2.39 Å and 3 Ta at a mean 3.03 Å", "Voronoi_volume_A3": 12.5}, "guest_off_that_site_A": 0.66, "guest_to_neighbours_A": {"Si": [2.57, 2.58, 2.58, 2.64, 2.68, 2.87, 3.0], "Ta": [2.8, 2.85, 3.07], "Co": [3.41, 3.57, 3.62, 3.69, 4.17, 4.19, 4.21]}, "guest_Voronoi_volume_A3": 16.3, "largest_move_of_the_host_A": 1.07, "guest_Bader_charge_e": 1.58, "segregation_energy_eV": -1.38}}, {"form": "in place of Co, 1.2 Å from the plane", "such_places_per_nm2": 1.17, "r²SCAN": {"site_without_the_guest": {"neighbours": "7 Si at a mean 2.27 Å", "Voronoi_volume_A3": 11.2}, "guest_off_that_site_A": 1.26, "guest_to_neighbours_A": {"Si": [2.52, 2.56, 2.8, 2.82, 2.94, 2.96], "Ta": [2.77, 2.84, 3.16], "Co": [3.03, 3.09, 3.73, 3.77]}, "guest_Voronoi_volume_A3": 17.3, "largest_move_of_the_host_A": 2.02, "segregation_energy_eV": -1.3}}, {"form": "in place of Co, 1.4 Å from the plane", "such_places_per_nm2": 1.17, "r²SCAN": {"site_without_the_guest": {"neighbours": "7 Si at a mean 2.34 Å and 3 Ta at a mean 3.02 Å", "Voronoi_volume_A3": 11.8}, "guest_off_that_site_A": 0.44, "guest_to_neighbours_A": {"Si": [2.58, 2.6, 2.6, 2.62, 2.63, 2.83, 2.93], "Ta": [2.81, 2.84, 3.29, 3.48], "Co": [3.37, 3.46, 3.65, 3.69, 4.03]}, "guest_Voronoi_volume_A3": 16.2, "largest_move_of_the_host_A": 0.8, "guest_Bader_charge_e": 1.58, "segregation_energy_eV": -0.91}}, {"form": "in place of Co, 1.2 Å from the plane", "such_places_per_nm2": 1.17, "r²SCAN": {"site_without_the_guest": {"neighbours": "7 Si at a mean 2.32 Å and 3 Ta at a mean 3.08 Å", "Voronoi_volume_A3": 11.5}, "guest_off_that_site_A": 0.67, "guest_to_neighbours_A": {"Si": [2.56, 2.58, 2.63, 2.65, 2.67, 2.85, 3.05], "Ta": [2.83, 2.84, 3.31, 3.48], "Co": [3.26, 3.26, 3.76, 3.79, 3.9]}, "guest_Voronoi_volume_A3": 16.4, "largest_move_of_the_host_A": 1.07, "guest_Bader_charge_e": 1.58, "segregation_energy_eV": -0.68}}, {"form": "off its site, 1.2 Å from the plane, with one Co site (the tightest) left empty 1.5 Å away", "such_places_per_nm2": 1.17, "r²SCAN": {"site_without_the_guest": {"neighbours": "7 Si at a mean 2.23 Å and 1 Ta at a mean 2.94 Å", "Voronoi_volume_A3": 10.5}, "guest_off_that_site_A": 1.5, "guest_to_neighbours_A": {"Si": [2.48, 2.51, 2.6, 2.66, 2.74, 3.01], "Ta": [2.81, 2.83, 3.16], "Co": [2.99, 3.02]}, "guest_Voronoi_volume_A3": 16.3, "largest_move_of_the_host_A": 1.85, "guest_Bader_charge_e": 1.58, "segregation_energy_eV": -0.1}}], "lowest_form": {"segregation_energy_eV": {"r²SCAN": -1.47, "PBEsol": -1.53, "RPBE": -1.61}, "agreement": "The methods agree on the sign. In r²SCAN, PBEsol and RPBE the interface binds the guest. They span 0.14 eV, or 9% of the largest."}, "cohesion": {"method": "The cell is parted between its two materials by 13 Å of vacuum, with a dipole correction, and relaxed. The change in the work of separation is the guest's energy on the faces less that in its lowest form at the interface (Rice and Wang's measure), so a positive one strengthens it and a negative one embrittles it. This is ideal brittle parting, with no plasticity, and it matters only as far as the guest gathers there. r²SCAN relaxed 3 of the potential's forms on the faces. The two materials stay joined at the cell's second interface.", "lab_check": "This sort missed its lab check, of the sign of a guest's effect on adhesion. With the guest in the lowest form that counted on either face, r²SCAN (in some cases r²SCAN+rVV10) had the right sign in 12 of 13 cases where it lowers a measured adhesion, and in 6 of 11 where it raises one (3 of 11 before we found values on oxides' faces unsound, and stopped counting them). With the guest kept on the wire's face those were 9 of 13 and 9 of 11. Most of the measurements are loose, and a bare face can be far more reactive than a real one.", "with_the_guest_on_the_face_of_the_wire": {"form": "1.3 Å beyond the outermost plane of the face of CoSi2, with one Co site left empty 2.9 Å away", "r²SCAN": {"site_without_the_guest": {"neighbours": "7 Si at a mean 2.29 Å"}, "guest_off_that_site_A": 2.94, "guest_to_neighbours_A": {"Si": [2.61, 2.61, 2.63, 2.8], "Co": [2.8, 2.81]}, "largest_move_of_the_host_A": 0.16, "guest_Bader_charge_e": 1.51, "change_in_work_function_eV": -1.05, "segregation_energy_eV": -2.92}, "change_in_work_of_separation_eV_per_guest": {"r²SCAN": -1.45, "PBEsol": -1.25, "RPBE": -0.95}, "at_this_coverage": {"r²SCAN": {"J_m2": -0.27, "percent_of_the_clean_work": -7.0}}, "agreement": "The methods agree on the sign. In r²SCAN, PBEsol and RPBE it lowers the work of separation of the interface. They span 0.50 eV, or 34% of the largest."}, "with_the_guest_on_the_face_of_the_other_material": {"form": "2.3 Å beyond the outermost plane of the face of TaN, with one Co site left empty on the other face", "r²SCAN": {"site_without_the_guest": {"neighbours": "7 Si at a mean 2.28 Å"}, "guest_to_neighbours_A": {"Ta": [2.88, 2.89, 2.89]}, "largest_move_of_the_host_A": 0.13, "guest_Bader_charge_e": 1.1, "change_in_work_function_eV": -1.22, "segregation_energy_eV": -2.72}, "change_in_work_of_separation_eV_per_guest": {"r²SCAN": -1.25, "PBEsol": -1.01, "RPBE": -0.85}, "at_this_coverage": {"r²SCAN": {"J_m2": -0.23, "percent_of_the_clean_work": -6.0}}, "agreement": "The methods agree on the sign. In r²SCAN, PBEsol and RPBE it lowers the work of this parting, which isn't the easiest. They span 0.40 eV, or 32% of the largest."}, "notes_on_the_results": {"doubts": ["The clean CoSi2 parts more easily within itself, so this isn't where the joint would break, and its own atoms may also gain by staying on the other face."]}}, "structure": {"about": "The lowest form at the interface, relaxed in r²SCAN, in Å, from the guest outwards. The interface is normal to z.", "cell": [[9.396, 3.255, 0.0], [-7.517, 6.51, 0.0], [-0.164, 0.915, 26.537]], "atoms": "Mg 0.00 0.00 0.00; Si 2.00 0.63 -1.51; Si -1.82 -1.85 0.13; Si -2.09 0.66 -1.44; Si 0.13 2.59 0.43; Si 1.91 -1.86 0.23; Ta 0.77 -1.28 2.38; Ta -0.17 1.39 2.46; Si 0.00 -0.46 -2.82; Si -0.11 -2.73 -1.33; Ta -2.03 -0.69 2.34; Co -1.95 2.65 -0.35; Co 1.96 2.71 -0.65; Ta 2.63 0.90 2.24; Co 3.64 -0.47 -0.30; Co -3.62 -0.59 -0.31; N 1.12 0.35 3.83; Si -0.03 3.83 -1.48; Co -1.90 0.57 -3.61; Co 1.90 0.55 -3.70; Si 3.82 1.74 0.09; Ta -2.90 2.01 2.36; Ta -1.09 -3.46 2.25; N -0.79 -1.82 3.78; Co 1.80 -3.80 -0.79; N -1.72 0.90 3.85; Si -4.04 1.64 0.17; Si -1.90 2.76 -2.84; Co -0.06 -2.64 -3.56; Si 1.89 2.74 -2.95; Ta 1.76 3.58 2.30; Ta 3.65 -1.78 2.26; Si -0.01 1.63 -4.42; Si 3.75 -0.53 -2.82; Si -3.78 -0.55 -2.83; Si 3.70 -2.71 -1.36; Ta -1.04 4.14 2.28; N 2.07 -2.35 3.74; N 0.19 3.08 3.81; Si -1.93 -1.59 -4.39; Si 1.86 -1.62 -4.41; Si -1.91 -3.79 -2.83; Si 1.86 -3.78 -3.00; Co -0.03 3.81 -3.65; Ta -4.81 -0.16 2.26; N -3.61 -1.26 3.71; N 3.93 -0.17 3.68; N 3.00 2.51 3.74; Ta 0.80 -1.28 5.22; Ta -0.14 1.45 5.25; Ta -2.03 -0.73 5.21; Si 5.41 -1.65 0.08; Si 5.60 0.53 -1.28; Si -5.61 0.54 -1.41; Co 3.77 -2.66 -3.61; N -2.63 3.63 3.77; Ta 5.50 0.38 2.06; Ta 2.69 0.91 5.19; Si -3.76 1.67 -4.41; Si 3.77 1.63 -4.42; N -4.52 1.46 3.73; Si -1.88 0.56 -5.92; Si 1.88 0.55 -5.97; Ta -1.08 -3.44 5.18; Ta -2.97 2.00 5.22; Si -0.01 -2.69 -5.90; Ta 3.62 -1.81 5.18; Ta 1.74 3.62 5.21; Ta -5.76 2.55 2.18; Co 5.62 0.55 -3.55; Co -5.62 0.54 -3.66; Ta -1.08 4.17 5.20; N 1.12 0.36 6.66; Co -0.01 1.64 -6.70; N -0.77 -1.82 6.64; N -1.71 0.90 6.66; Si -0.01 3.81 -5.94; Ta -4.85 -0.18 5.18; Co -1.89 -1.61 -6.67; Co 1.87 -1.63 -6.68; Si 5.63 -1.59 -4.41; N 2.06 -2.36 6.64; N 0.18 3.08 6.67; Co 7.36 -0.70 -0.33; Si -0.01 -0.54 -7.45; Si 3.76 -2.70 -5.92; Ta 5.49 0.36 5.14; N -3.60 -1.27 6.62; Si -7.46 1.68 0.13; N 3.93 -0.18 6.63; N 2.99 2.53 6.65; N 6.75 -0.71 3.69; Co -3.76 1.65 -6.68; Co 3.76 1.64 -6.69; N -2.65 3.63 6.65; Si -1.88 2.73 -7.43; Si 1.88 2.73 -7.45; Ta -5.78 2.53 5.17; N -4.53 1.45 6.64; Si 5.63 0.56 -5.89; Si -5.64 0.56 -5.95; Ta 0.80 -1.27 8.08; Ta -0.13 1.45 8.11; Si 3.75 -0.53 -7.43; Ta -2.03 -0.73 8.08; Si -3.75 -0.53 -7.45; N -7.34 1.98 3.72; Si 1.87 -3.79 -7.43; Si -1.89 -3.78 -7.45; Ta 2.68 0.91 8.10; Ta -2.96 2.00 8.09; Ta -1.09 -3.45 8.09; Si -7.53 1.66 -4.39; Co 5.63 -1.60 -6.68; Ta 3.62 -1.81 8.10; Ta 1.74 3.62 8.15; Si 0.03 1.61 -8.97; Ta -1.08 4.16 8.11; Si 1.88 -1.62 -8.96; Si -1.87 -1.62 -8.96; Ta -4.85 -0.17 8.09; N 6.74 -0.72 6.62; N 1.13 0.34 9.52; N -1.69 0.90 9.49; N -0.78 -1.82 9.49; Ta 5.49 0.36 8.06; Co 0.00 -0.55 -9.76; Si -3.75 1.62 -8.96; Si 3.77 1.66 -8.97; N 2.06 -2.36 9.53; N 0.18 3.07 9.59; N -7.35 1.99 6.65; Co -7.53 1.65 -6.67; Si -0.02 -4.89 -8.95; N -3.60 -1.25 9.48; Co -1.84 2.70 -9.72; Ta -5.78 2.53 8.10; Co 1.89 2.72 -9.75; N 3.91 -0.18 9.53; N 2.99 2.54 9.58; Co 3.77 -0.50 -9.72; Co -3.74 -0.53 -9.76; N -2.64 3.63 9.54; Co 1.85 -3.81 -9.72; Co -1.88 -3.78 -9.76; N -4.52 1.47 9.52; Si 1.88 0.55 -10.51; Si -1.86 0.55 -10.52; Si 5.65 -1.61 -8.96; Si 0.00 -2.72 -10.53; Ta 0.76 -1.34 10.94; Ta -0.14 1.41 11.00; Si 0.02 3.81 -10.51; Ta -2.02 -0.72 10.99; Si 3.76 -2.70 -10.31; Ta 2.63 0.90 11.02; Ta -2.88 2.00 10.94; Si -3.75 -2.70 -10.53; Ta -1.12 -3.42 10.98; N 6.72 -0.72 9.51; Ta 3.61 -1.81 11.08; Ta -1.07 4.21 11.03; Ta 1.73 3.62 11.24; Si -5.63 0.54 -10.52; Ta -4.81 -0.16 10.99; Si 0.06 -0.55 -11.99; Ta 5.45 0.43 10.93; N -7.36 1.99 9.58; Si -1.84 2.71 -11.95; Si 1.89 2.71 -11.99; Si 3.76 -0.52 -11.96; Si -3.76 -0.50 -11.99; Ta -5.75 2.49 11.02; Si 1.87 -3.82 -11.96; Si -1.89 -3.83 -11.99; Co 1.81 0.55 -12.92; Co -1.85 0.54 -12.98; Si 1.89 -0.75 13.12; Co 0.00 -2.72 -13.00; Si -1.87 -1.62 -13.09; Co 3.77 -2.71 -12.49; Si -0.18 2.67 13.15; Co 0.07 3.87 -12.92; Si -0.02 -4.00 13.14; Co -3.74 -2.70 -13.00; Si 3.52 2.45 13.15; Si -3.95 2.70 13.12; Co -5.59 0.46 -12.93; Si 5.37 -0.83 13.12"}, "run_times": ["relaxations with the learned potential PET-MAD, which propose the guest's sites, 3 runs (96 to 189 atoms): 124 to 467 s each on 16 vCPUs (AMD EPYC, Intel Xeon).", "r²SCAN relaxation, 16 runs (96 to 189 atoms): 69 to 1,836 s each on 8 vCPUs (AMD EPYC, Intel Xeon).", "r²SCAN single point, with a search for lower electronic states, in the DFT code, 2 runs (96 atoms): 477 to 518 s each on 8 vCPUs (AMD EPYC).", "PBEsol stresses of the perfect crystal, for its lattice, in the DFT code (3 atoms): 6 s on 16 vCPUs (AMD EPYC).", "PBEsol single point, with a search for lower electronic states, in the DFT code, 2 runs (96 atoms): 223 to 275 s each on 8 vCPUs (AMD EPYC, Intel Xeon).", "RPBE stresses of the perfect crystal, for its lattice, in the DFT code (3 atoms): 6 s on 16 vCPUs (AMD EPYC).", "RPBE single point, with a search for lower electronic states, in the DFT code, 2 runs (96 atoms): 225 to 347 s each on 8 vCPUs (AMD EPYC, AMD EPYC 9755).", "r²SCAN single point, with a search for lower electronic states, in the DFT code, 2 runs (189 atoms): 69 to 684 s each on one H200.", "r²SCAN single point, with a search for lower electronic states, in the DFT code, 9 runs (189 atoms): 68 to 871 s each on one H100.", "PBEsol single point, with a search for lower electronic states, in the DFT code, 4 runs (189 atoms): 31 to 49 s each on one H100.", "PBEsol single point, with a search for lower electronic states, in the DFT code, 2 runs (189 atoms): 41 to 43 s each on one H200.", "RPBE single point, with a search for lower electronic states, in the DFT code, 4 runs (189 atoms): 46 to 74 s each on one H100.", "RPBE single point, with a search for lower electronic states, in the DFT code, 2 runs (189 atoms): 30 to 46 s each on one H200.", "r²SCAN relaxation (189 atoms): 21 s on one H200.", "r²SCAN relaxation, 4 runs (189 atoms): 21 to 26 s each on one H100."]}